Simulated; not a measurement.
{"formula": "Tl2PbCu(NO2)6", "space_group": "Fmmm", "property": "band gap and magnetic moments under pressure", "method": {"name": "r²SCAN, from cells of slightly less and more volume with the shape and atoms relaxed, at 0 K", "program": "dft", "known_error": "In our tests of r²SCAN on nine mostly stiff crystals without moments, the gap's dE/d ln V was on average 1.0 eV from the measured one and its dE/dP 7 meV per GPa, though a soft crystal's error per GPa can be many times that, and those tests say nothing of a magnet's slopes."}, "notes": ["The slopes leave out spin–orbit coupling, which can change them.", "The remaining notes are on the crystal's structure and ground state.", "r²SCAN can choose the wrong magnetic order, or give one to a crystal that really has none."], "caution": "The crystal's structure or ground state is in some doubt; see the notes after the results.", "structure": {"cell": {"a": 10.504, "b": 10.538, "c": 11.065}, "sites": [["Tl", "8f", 0.25, 0.25, 0.25], ["Pb", "4a", 0, 0, 0], ["Cu", "4b", 0, 0, 0.5], ["N", "8g", 0.3063, 0, 0], ["N", "8h", 0, 0.3061, 0], ["N", "8i", 0, 0, 0.2898], ["O", "16m", 0, 0.1009, 0.2302], ["O", "16n", 0.2457, 0, 0.0964], ["O", "16o", 0.1015, 0.2457, 0]], "relaxed_in": "r²SCAN", "starting_structure": "a measured one from the Crystallography Open Database"}, "values": {"gap_slope_with_pressure_meV_per_GPa": -39.3, "gap_slope_with_log_volume_eV": 1.41, "least_direct_gap_slope_with_log_volume_eV": 1.17, "log_moment_slope_with_log_volume": 0.02, "hydrostatic_bulk_modulus_GPa": 35.9}, "ground_state": {"method": "r²SCAN", "program": "dft", "energy_above_hull_meV_per_atom": 130, "band_gap_eV": 0.43, "band_gap_with_spin_orbit_eV": 0.41, "magnetic_order": "ferromagnetic", "kind_of_order_is_decided_in_this_method": false}, "notes_on_the_results": {"notes": ["With 2% less and more volume (steps of 0.02 in ln V), and the shape and atoms relaxed, in the same magnetic order, the pressure changes by +0.76 and −0.68 GPa, which is a bulk modulus of 35.9 GPa. Each 1% of volume changes a by 0.28%, b by 0.30% and c by 0.42%.", "The r²SCAN gap changes by −30 meV when squeezed and by +27 meV when stretched, so dE/d ln V is 1.41 eV and dE/dP is −39.3 meV per GPa.", "The least direct gap changes by −25 meV when squeezed and by +22 meV when stretched, so its dE/d ln V is 1.17 eV and its dE/dP is −32.6 meV per GPa.", "The integral of the spin density's size, which is 0.05 μB per atom, changes by −0.03% when squeezed and by +0.03% when stretched, so d ln m/d ln V is 0.02. The net moment doesn't change.", "The remaining notes are on the crystal's structure and ground state.", "The crystal's relaxation began in space group Fm-3 with 22 atoms in the primitive cell, and didn't keep that symmetry.", "The magnetic order is undecided, since the lowest states are too close to rank with confidence. The spins lie 7.4 Å or more apart and hardly couple, so they would be paramagnetic at all but the lowest temperatures.", "Without a U, the gap in r²SCAN of a compound with moments on an open d shell can be several times too narrow."]}, "run_times": {"this_property": ["r²SCAN relaxation in a fixed cell, 8 runs (22 atoms, 5×5×5 k-mesh, spin-polarised): from 14 s (1 step) to 31 s (5 steps) on 16 vCPUs (AMD EPYC), summing to 2.7 min.", "r²SCAN single point with band energies, 3 runs (22 atoms, 5×5×5 k-mesh, spin-polarised): from 13 s (bands at 21 k-points) to 15 s (bands at 22 k-points) on 16 vCPUs (AMD EPYC), summing to 43 s.", "Together these used 55 vCPU-minutes."]}}